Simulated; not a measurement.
{"formula": "TlYSeS", "space_group": "P-6m2", "property": "relaxed structure and formation energy", "method": {"name": "r²SCAN+rVV10", "program": "our DFT code"}, "notes": ["A learned potential took the relaxation's first steps, and DFT finished it. No distortion of lower symmetry was looked for, except any that an order of spins or orbitals brings, so the crystal may be unstable against one.", "The values with spin–orbit coupling rest on a further run, with no atom moved. All the others leave it out. In our tests on six compounds, our DFT code and VASP differed by 0.01 eV per atom on average in the coupling's effect on the formation energy.", "The hull is built from a list of measured and predicted phases of these elements, in the same method. Most of those were relaxed by a learned potential and then loosely by DFT, which in a few left the potential's cell as it was.", "In our tests the cohesive energies of 22 transition metals missed by 0.4 eV per atom on average, and a compound carries its elements' errors in proportion.", "Without spin–orbit coupling, which lowers free atoms of Tl, Pb, Bi and Po, the cohesive energy is too high.", "A label such as Tl1 counts that element's sites, in the structure's order.", "Our list of phases has no other structure of this formula, so none was compared.", "The gap in r²SCAN+rVV10 is typically 20 to 30% too narrow, by our tests.", "With spin–orbit coupling a gap in r²SCAN+rVV10 is usually too narrow, so it needn't be nearer the real one than the gap without."], "values": {"formation_energy_eV_per_atom": -1.666, "energy_above_hull_meV_per_atom": 6, "cohesive_energy_eV_per_atom": 4.78, "band_gap_eV": 1.51, "gap_is_direct": false, "least_direct_gap_eV": 2.68, "density_g_per_cm3": 6.2, "volume_Å3_per_atom": 27.08, "magnetic_order": "none", "formation_energy_with_spin_orbit_eV_per_atom": -1.627, "band_gap_with_spin_orbit_eV": 1.21, "least_direct_gap_with_spin_orbit_eV": 2.55, "dimensions_of_bonding": 3, "is_polar": false, "nearest_neighbours_Å": {"Y–S": 2.76, "Y–Se": 2.85, "Tl–S": 3.23, "Tl–Se": 3.28}, "neighbours": {"Tl1": "6 S at 3.23 Å [TlS₆ trigonal prism]", "Tl2": "6 Se at 3.28 Å [TlSe₆ trigonal prism]", "Y": "3 S at 2.76 Å and 3 Se at 2.85 Å [YS₃Se₃ octahedron, angles 87 to 95°]", "Se": "3 Y at 2.85 Å and 3 Tl at 3.28 Å", "S": "3 Y at 2.76 Å and 3 Tl at 3.23 Å"}, "lowest_mixture_of_other_formulas": [{"formula": "TlYS2", "space_group": "R-3m", "share_of_atoms": 0.5, "formation_energy_eV_per_atom": -1.736, "structure_is_from": "the Materials Project"}, {"formula": "TlYSe2", "space_group": "R-3m", "share_of_atoms": 0.5, "formation_energy_eV_per_atom": -1.608, "structure_is_from": "the Materials Project"}], "energy_above_that_mixture_meV_per_atom": 6}, "structure": {"cell": {"a": 4.055, "c": 15.214}, "sites": [["Tl", "1a", 0, 0, 0], ["Tl", "1d", "1/3", "2/3", 0.5], ["Y", "2i", "2/3", "1/3", 0.2421], ["Se", "2g", 0, 0, 0.3495], ["S", "2h", "1/3", "2/3", 0.1463]], "relaxed_in": "r²SCAN+rVV10", "before_relaxation": {"source": "a calculated one from the Open Quantum Materials Database", "space_group": "P-6m2", "cell": {"a": 4.099, "c": 15.357}, "sites": [["Tl", "1a", 0, 0, 0], ["Tl", "1d", "1/3", "2/3", 0.5], ["Y", "2i", "2/3", "1/3", 0.242], ["Se", "2g", 0, 0, 0.3489], ["S", "2h", "1/3", "2/3", 0.1473]]}}, "notes_on_the_results": {"notes": ["Through its 6 S, Tl1 shares edges with 6 Tl and 6 Y, and corners with 6 Y. Through its 6 Se, Tl2 shares edges with 6 Tl and 6 Y, and corners with 6 Y. Through its 3 Se and 3 S, Y shares edges with 6 Tl and 6 Y, and corners with 6 Tl.", "The formation energy is relative to hcp Tl, hcp Y (ferromagnetic in r²SCAN+rVV10, unlike the real metal; the moments lower that metal by about 40 meV per Y atom), trigonal Se and orthorhombic S₈.", "No moments survive from a start with parallel spins.", "The band gap is indirect, from Γ to K. The least direct gap lies at M."], "on_the_method": {"known_error": "On compounds with a large volume per atom in our tests, it missed measured formation enthalpies by 0.06 eV per atom and volumes by 1.7% on average. Its competing phases and elements may have used any of our builds. Put on one zero, their energies agreed within 0.13 meV per atom in nine of ten, but about one magnetic run in fifty ended in another state."}}, "run_times": {"relaxation_and_ground_state": ["The learned potential PET-MAD, first guess at the structure, which DFT may not use (8 atoms): 21 s on 4 vCPUs (AMD EPYC).", "Our DFT code, r²SCAN+rVV10 single point, 2 runs (8 atoms): 13 s (50 k-points) and 17 s (72 k-points, spin-polarised) on 4 vCPUs (Intel Xeon).", "Our DFT code, r²SCAN+rVV10 relaxation (8 atoms, 72 k-points, 6 steps): 27 s on 4 vCPUs (Intel Xeon).", "Our DFT code, r²SCAN+rVV10 relaxation (8 atoms, 243 k-points, 4 steps): 16 s on 16 vCPUs (Intel Xeon).", "Our DFT code, r²SCAN+rVV10 single point with band energies, 2 runs (8 atoms, 72 k-points): 19 s (bands at 11 k-points) and 20 s (bands at 47 k-points) on 4 vCPUs (Intel Xeon).", "Our DFT code, r²SCAN+rVV10+SOC single point with band energies, 2 runs (8 atoms, 50 k-points): 11 s (with a search for the band edges over many further k-points) and 13 s (bands at 9 k-points) on 16 vCPUs (Intel Xeon).", "Together these used 18 vCPU-minutes."]}}